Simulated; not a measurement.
{"formula": "ErPtSb", "space_group": "F-43m", "property": "elastic stiffness", "method": {"name": "r²SCAN, from the stresses under strains of about 1% with the atoms relaxed, at 0 K", "program": "our DFT code", "known_error": "In our tests of r²SCAN on semiconductors and insulators without moments, the bulk modulus was typically 6% from the measured one (167 crystals), and the shear modulus 4%, mostly too high (57)."}, "notes": ["The constants are the independent ones, in Voigt's notation.", "The first three moduli are a polycrystal's, as Hill's means of Reuss's and Voigt's bounds, and they give the sound speeds and the Debye temperature. The hydrostatic bulk modulus is a single crystal's, in the limit of zero pressure. The minimum conductivity is Cahill's estimate of what vibrations alone would carry in the same solid fully disordered, at high temperature, and isn't the crystal's.", "An elastically stable crystal can still have unstable vibrations.", "With 4f held in the core, any softening from those electrons' order or their response to a strain is left out. In our tests on 19 such crystals of trivalent lanthanides, eight of them elements, the bulk modulus was typically 4% from the measured one.", "The values leave out spin–orbit coupling.", "The remaining notes are on the crystal's structure and ground state.", "Er is calculated as trivalent, with its 4f electrons held in the core, so their moment and levels are left out. Its PAW file is pslibrary's, regenerated with an added f projector that was set by agreement with VASP.", "The ground state's band edges weren't searched for again with spin–orbit coupling, so its gap with that may be too wide. The ground state's two gaps alone don't show whether spin–orbit coupling has inverted the bands.", "With spin–orbit coupling a gap in r²SCAN is usually too narrow, unless the bands are inverted, so it needn't be nearer the real one than the gap without.", "The ground state's values with spin–orbit coupling are our DFT code's without it, plus the changes that VASP finds in r²SCAN, since our DFT code can't add it with our PAW files that hold 4f electrons in the core."], "caution": "The crystal's structure or ground state is in some doubt; see the notes after the results.", "structure": {"cell": {"a": 6.53}, "sites": [["Er", "4a", 0, 0, 0], ["Pt", "4c", 0.25, 0.25, 0.25], ["Sb", "4b", 0.5, 0.5, 0.5]], "relaxed_in": "r²SCAN", "starting_structure": "a calculated one from the Materials Project"}, "values": {"bulk_modulus_GPa": 113, "shear_modulus_GPa": 55.9, "young_modulus_GPa": 144, "poisson_ratio": 0.29, "elastically_stable": true, "elastic_constants_GPa": {"C11": 183, "C12": 77.8, "C44": 58.3}, "density_g_per_cm3": 11.5, "hydrostatic_bulk_modulus_GPa": 113, "bulk_modulus_bounds_GPa": [113, 113], "shear_modulus_bounds_GPa": [55.9, 56.0], "universal_anisotropy_index": 0.01, "bulk_over_shear_modulus": 2.02, "young_moduli_along_x_y_z_GPa": [136, 136, 136], "linear_compressibilities_along_x_y_z_per_TPa": [2.96, 2.96, 2.96], "longitudinal_sound_speed_km_per_s": 4.03, "transverse_sound_speed_km_per_s": 2.2, "mean_sound_speed_km_per_s": 2.45, "debye_temperature_K": 256, "minimum_lattice_thermal_conductivity_W_per_m_K": 0.58}, "ground_state": {"method": "r²SCAN", "program": "our DFT code", "energy_above_hull_meV_per_atom": 0, "magnetic_order_without_4f_moments": "none"}, "notes_on_the_results": {"notes": ["The remaining notes are on the crystal's structure and ground state.", "Without spin–orbit coupling, a narrow gap in r²SCAN of a compound of Sb, Te, Hg or Tl can be too wide as well as too narrow."]}, "run_times": {"this_property": ["Our DFT code, r²SCAN relaxation in a fixed cell for the elastic constants, 2 runs (3 atoms, 16×16×16 k-mesh, 5 steps): 67 to 71 s each on 16 vCPUs (AMD EPYC)."]}}